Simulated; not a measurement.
{"material": "amorphous Ta₅₉Y₃₅Ti₆ oxide", "nominal_atomic_percent": {"O": 67.95, "Ta": 18.91, "Ti": 1.92, "Y": 11.22}, "how_its_cells_were_made": "The learned potential PET-MAD-S 1.6 cooled 6 melts of about 100 atoms (starting temperature 3900 to 4500 K) at 87 to 99 K/ps, with its pressure corrected to DFT's, to 45% of their starting temperature, and then to 300 K in a few ps. VASP, in r²SCAN+rVV10 without spin, then relaxed each glass's atoms and volume at 0 K. Springs kept the hot anions from pairing. So fast a quench leaves more disorder than a real glass has, and the composition may really crystallise or unmix.", "cells": 6, "density": {"method": "The volume that VASP's r²SCAN+rVV10 gave after the learned potential's quench.", "known_error": "It was 4% from the measured density (root mean square) in 45 oxide glasses and dense films.", "g_per_cm3": 7.04}, "thermal_conductivity": {"method": "Calculated by the harmonic theory of Allen and Feldman, in r²SCAN+rVV10 without spin, by our plane-wave PAW DFT code. That relaxed each cell's atoms again at its volume, to 0.003 eV/Å, and found its force constants by perturbation theory, at 500 eV and Γ. They were interpolated to 4×4×4 wavevectors, with the long-ranged forces of the Born charges. A mode's diffusivity sums its couplings to the others by the heat flux, and we gave that sum's delta function a Gaussian's standard deviation of 1.1 meV, which is four spacings of the lower half of the modes. The modes have Bose–Einstein statistics, and the structure is frozen at every temperature. Anharmonicity, the long free paths of sound waves, any electrons' heat and a film's interfaces are left out.", "known_error": "It usually reads low, and it failed its check on films. For about 55 bulk oxide glasses at room temperature, it gave a median 0.8 of the measured value, and 0.65 to 1.1 for eight in ten. About a quarter of those were measured as diffusivities, which we multiplied by our own heat capacities. For 19 oxide and nitride films the median was 0.8 too, but that range was 0.5 to 1.6, and it predicted the changes between one laboratory's films no better than assuming none. In–Zn and In–Ga–Zn oxides read 0.45 to 0.75, and no oxide of Hf or Zr could be checked. Other temperatures are nearly unchecked, and the cold values can be much lower still, as Si₃N₄'s was at 100 K.", "numerical_tests": "In tests on three to fourteen oxide cells each, other k-points, a higher cutoff or HSE06 moved the value at 300 K by under 2%. Twice the atoms moved Al₂O₃'s by 2%, and SiO₂'s by −1 ± 8%. VASP's force constants, with our own sum, agreed within 3% in two cells.", "cautions": ["Some of these results are doubtful; see the notes after them."], "at_300_k_w_per_m_k": 0.773, "its_standard_error_over_the_cells": 0.01, "by_cell_at_300_k_w_per_m_k": {"1": 0.759, "2": 0.812, "3": 0.786, "4": 0.774, "5": 0.799, "6": 0.709}, "thermal_diffusivity_at_300_k_mm2_per_s": 0.328, "by_temperature_w_per_m_k": {"100 K": 0.398, "150 K": 0.541, "200 K": 0.644, "250 K": 0.719, "300 K": 0.773, "400 K": 0.842, "500 K": 0.881, "600 K": 0.905}, "notes_on_the_results": {"cautions": ["In cell 2, some interpolated modes away from Γ are imaginary, and are left out."]}}, "minimum_thermal_conductivity": {"method": "Cahill and Pohl's formula, for comparison, with the speeds of sound from Voigt's averages of VASP's r²SCAN+rVV10 elastic constants. For those a learned potential proposed how the ions follow a strain.", "known_error": "For about 75 oxides and nitrides, the value at 300 K was a median 1.0 times the measured one, and 0.7 to 1.6 for eight in ten. Such cells' Young's moduli average about a fifth under the measured ones, so the speeds are probably a tenth low.", "longitudinal_and_transverse_speeds_km_per_s": [4.54, 2.3], "at_300_k_w_per_m_k": 0.83, "at_high_temperature_w_per_m_k": 0.91}, "thermodynamics": {"method": "Our harmonic sums over the same r²SCAN+rVV10 modes of our DFT code, at constant volume.", "known_error": "They weren't checked against measurements. They leave out anharmonicity, expansion, the glass transition and the configurational entropy.", "heat_capacity_j_per_g_k": {"100 K": 0.143, "150 K": 0.212, "200 K": 0.265, "250 K": 0.305, "300 K": 0.335, "400 K": 0.373, "500 K": 0.396, "600 K": 0.409}, "vibrational_entropy_at_300_k_j_per_k_and_mole_of_atoms": 20.3, "zero_point_energy_mev_per_atom": 69.2}, "vibrations": {"method": "Our sums over the same harmonic r²SCAN+rVV10 modes and Allen–Feldman diffusivities of our DFT code, with the cells pooled. A participation ratio is 1 where all atoms share a mode's energy equally.", "known_error": "They weren't checked against measurements. In four cells of various glasses, VASP's wavenumbers agreed within about 5 cm⁻¹ (root mean square). So small a cell describes the lowest band poorly, and overstates a localised mode's participation ratio.", "columns": ["per cent of the modes", "their mean diffusivity in mm²/s", "per cent of the conductivity at 300 K", "their mean participation ratio at Γ", "per cent of the infrared intensity at Γ, by the Born charges of every cell"], "by_wavenumber_per_cm": {"0 to 100": [10.0, 0.549, 22.1, 0.25, 1.0], "100 to 200": [18.8, 0.361, 26.3, 0.32, 5.0], "200 to 300": [17.1, 0.289, 17.9, 0.39, 14.6], "300 to 400": [14.0, 0.28, 12.7, 0.36, 19.2], "400 to 500": [11.9, 0.247, 8.2, 0.28, 16.8], "500 to 600": [8.7, 0.256, 5.2, 0.21, 16.1], "600 to 700": [8.5, 0.265, 4.3, 0.23, 16.3], "700 to 800": [5.2, 0.283, 2.3, 0.21, 6.3], "800 to 900": [4.4, 0.149, 0.8, 0.14, 3.4], "900 to 1000": [1.4, 0.096, 0.1, 0.06, 1.3], "1000 to 1100": [0.1, 0.006, 0.0, 0.04, 0.0]}}, "dielectric_response": {"method": "Perturbation theory in r²SCAN+rVV10 by our DFT code, on a shifted 2×2×2 mesh, with the ions' part from the harmonic modes at Γ. One soft mode can dominate that part in a cell, so these are medians over every cell.", "known_error": "These weren't themselves checked against measurements. In 356 oxide cells both constants were a median 2% above those of a method in VASP, whose static constant erred by about 25% against measured oxides. That one was 1.6 to 1.8 times too high for five of nine films with much La or Zr, and only 0.4 to 0.6 of the four highest measured constants, those of Nb₂O₅, SrTa₂O₆, LaLuO₃ and a bismuth borate.", "electronic_dielectric_constant": 4.3, "static_dielectric_constant": 20.5, "mean_born_charges_e": {"O": -2.42, "Ta": 5.78, "Ti": 4.57, "Y": 4.1}}, "run_times": ["r²SCAN+rVV10 relaxation, perturbation theory with a field and Allen–Feldman sums in our DFT code, 6 runs (99 to 100 atoms): 440 to 896 s each on 16 vCPUs (AMD EPYC, Intel Xeon)."]}